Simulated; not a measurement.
{"formula": "ZnMn2Cl6", "space_group": "C2/c", "property": "altermagnetism and spin splitting", "method": {"name": "r²SCAN+U+rVV10 (U = 1.7 eV on Mn)", "program": "dft", "known_error": "Its classing of a given order agreed with a second analysis for all 137 antiferromagnets in our tests, so it is as sure as the calculated order and structure."}, "notes": ["These values belong to the calculated collinear order, which may well not be the real one, and another order would have others.", "In the calculated order, spins are opposed in half of the Mn–Mn pairs at 3.83 Å and in half at 3.98 Å. The real crystal's pattern can be another.", "The remaining notes are on the crystal's structure and ground state.", "In our tests on five chlorides and bromides, the gap in r²SCAN with a U was up to 1.5 eV too narrow.", "r²SCAN+U+rVV10 can choose the wrong magnetic order, or give one to a crystal that really has none."], "caution": "The crystal's structure or ground state is in some doubt; see the notes after the results.", "structure": {"cell": {"a": 11.613, "b": 15.383, "c": 5.22, "beta": 118.17}, "sites": [["Zn", "4e", 0, 0.1679, 0.25], ["Mn", "8f", 0.1418, 0.4022, 0.159], ["Cl", "8f", 0.1274, 0.0788, 0.6261], ["Cl", "8f", 0.1285, 0.2467, 0.1199], ["Cl", "8f", 0.114, 0.422, 0.621]], "relaxed_in": "r²SCAN+U+rVV10 (U = 1.7 eV on Mn)", "starting_structure": "a calculated one from the Alexandria database"}, "values": {"is_altermagnet": false, "largest_spin_moment_within_a_sphere_μB": 4.39, "best_other_order_less_best_altermagnet_meV_per_magnetic_atom": -12}, "ground_state": {"method": "r²SCAN+U+rVV10", "program": "dft", "energy_above_hull_meV_per_atom": 48, "magnetic_order": "antiferromagnetic"}, "notes_on_the_results": {"notes": ["It isn't an altermagnet, since a translation takes one spin's atoms to the other's, which makes the two spins' bands the same at every k-point. Of the orders that were searched, the best altermagnet lies 12 meV per Mn higher. That compares the best order of each sort on the structure and k-points of the search's rougher runs, and so leaves out what each gains by relaxing.", "The remaining notes are on the crystal's structure and ground state.", "The crystal's relaxation moved far from the starting structure."]}}